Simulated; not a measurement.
{"formula": "SrLaAgSe2S", "space_group": "Cmcm", "property": "Seebeck coefficient against doping and temperature", "of": {"carriers": "holes"}, "method": {"name": "Boltzmann equation at a constant relaxation time, on r²SCAN's bands with spin–orbit coupling and without rVV10", "program": "The DFT code and BoltzTraP2 26.3.1", "known_error": "In our only tests with gaps over 1 eV in r²SCAN, on three oxides and TiCoSb, whose gaps reach 2.2 eV, it fell short of all 14 measured coefficients, typically by a third. Our checks add no k-points between the lines that a note describes, so a value can occasionally be off by several times what they show, above all where many bands cross near an edge, as in a supercell."}, "notes": ["Each mass is that of one parabolic band with as many holes and the same conductivity or Seebeck coefficient.", "The values without an axis are for grains of all orientations side by side.", "While one sign of carrier conducts, the coefficient depends on how the relaxation time changes with energy, and not on its length. The second set of values has scattering in proportion to the density of states, which in doped crystals missed measurements by more, nearly always falling short, and sometimes had the wrong sign.", "Doping only moves the Fermi level in the static crystal's bands, which is crude at 10²¹ per cm³. Phonon drag and polarons are left out, and whether the crystal can be so doped or so heated isn't calculated.", "The remaining notes are on the crystal's structure and ground state.", "r²SCAN+rVV10 puts Cu's and Ag's filled d levels too high, so such a compound's gap is typically 0.6 to 1.1 eV too narrow, and can close."], "caution": "Some of these results are doubtful; see the notes after them.", "structure": {"cell": {"a": 4.251, "b": 13.63, "c": 10.77}, "sites": [["Ag", "4c", 0, 0.4772, 0.25], ["Sr", "4c", 0, 0.7426, 0.25], ["La", "4a", 0, 0, 0], ["Se", "8f", 0, 0.352, 0.065], ["S", "4c", 0, 0.0852, 0.25]], "relaxed_in": "r²SCAN+rVV10", "starting_structure": "a calculated one from the Open Quantum Materials Database"}, "values": {"net_doping_per_cm3": [1e+18, 1e+19, 1e+20, 1e+21], "seebeck_coefficient_microvolt_per_K": {"300 K": [550, 354, 175, 62], "600 K": [661, 464, 272, 121], "900 K": [729, 531, 336, 163]}, "seebeck_coefficient_with_scattering_by_density_of_states_microvolt_per_K": {"300 K": [469, 276, 111, 22], "600 K": [579, 382, 194, 50], "900 K": [644, 446, 252, 85]}, "seebeck_coefficient_by_axis_microvolt_per_K": {"a": {"300 K": [553, 357, 176, 60], "600 K": [659, 461, 269, 112], "900 K": [721, 523, 328, 152]}, "b": {"300 K": [568, 371, 188, 67], "600 K": [674, 476, 283, 121], "900 K": [732, 534, 338, 156]}, "c": {"300 K": [511, 316, 137, 49], "600 K": [630, 433, 247, 164], "900 K": [747, 550, 360, 222]}}, "conductivity_over_relaxation_time_1e18_per_ohm_m_s": {"300 K": [0.025, 0.25, 2.3, 17], "600 K": [0.021, 0.21, 2.0, 17], "900 K": [0.017, 0.17, 1.7, 15]}, "conductivity_over_relaxation_time_by_axis_1e18_per_ohm_m_s": {"a": {"300 K": [0.033, 0.33, 3.2, 24], "600 K": [0.028, 0.28, 2.7, 22], "900 K": [0.023, 0.23, 2.2, 19]}, "b": {"300 K": [0.027, 0.27, 2.7, 25], "600 K": [0.026, 0.26, 2.5, 23], "900 K": [0.022, 0.22, 2.2, 20]}, "c": {"300 K": [0.014, 0.14, 1.1, 4.2], "600 K": [0.0086, 0.085, 0.78, 5.2], "900 K": [0.007, 0.07, 0.67, 6.1]}}, "undoped_seebeck_coefficient_microvolt_per_K": {"900 K": -322}, "undoped_seebeck_coefficient_with_scattering_by_density_of_states_microvolt_per_K": {"900 K": -819}, "undoped_seebeck_coefficient_by_axis_microvolt_per_K": {"a": {"900 K": -435}, "b": {"900 K": -88}, "c": {"900 K": -472}}, "undoped_conductivity_over_relaxation_time_1e18_per_ohm_m_s": {"900 K": 4.1e-05}, "undoped_conductivity_over_relaxation_time_by_axis_1e18_per_ohm_m_s": {"a": {"900 K": 6e-05}, "b": {"900 K": 4.2e-05}, "c": {"900 K": 2e-05}}, "undoped_carriers_of_each_sign_per_cm3": {"900 K": 840000000000000.0}, "fermi_level_below_the_valence_band_top_eV": {"300 K": [-0.09, -0.03, 0.04, 0.19], "600 K": [-0.26, -0.14, -0.01, 0.17], "900 K": [-0.45, -0.27, -0.09, 0.13]}, "conductivity_mass_in_electron_masses": {"300 K": [1.1, 1.1, 1.2, 1.6], "600 K": [1.4, 1.4, 1.4, 1.7], "900 K": [1.6, 1.6, 1.7, 1.9]}, "seebeck_mass_in_electron_masses": {"300 K": [1.6, 1.6, 1.7, 2.1], "600 K": [1.8, 1.8, 1.9, 2.3], "900 K": [2.1, 2.1, 2.1, 2.3]}, "highest_power_factor_over_relaxation_time_1e10_W_per_m_K2_s": {"300 K": 7.5, "600 K": 24, "900 K": 39}, "doping_at_that_power_factor_per_cm3": {"300 K": 2e+20, "600 K": 1e+21, "900 K": 1e+21}, "seebeck_coefficient_at_that_power_factor_microvolt_per_K": {"300 K": 130, "600 K": 121, "900 K": 163}, "gap_of_these_bands_eV": 1.92}, "ground_state": {"method": "r²SCAN+rVV10", "program": "dft", "energy_above_hull_meV_per_atom": 26, "magnetic_order": "none"}, "notes_on_the_results": {"notes": ["The bands have a gap of 1.92 eV, against a gap of 1.95 eV without spin–orbit coupling. r²SCAN puts empty f bands too low and filled ones too high, so these results would be unreliable if the narrow f bands of La lay near a band edge, which this calculation doesn't tell.", "Within 0.3 eV of their top, the valence bands have maxima at Γ (one valley), at Γ (one valley, 0.02 eV lower), at Γ (one valley, 0.17 eV lower) and at the zone-boundary point k = (0.5, 0.5, 0) (one valley, 0.28 eV lower). Here k is in the reciprocal axes of the conventional cell. Valleys with a barrier of under 15 meV between them count as one. Where two bands cross, the interpolation can make the crossing look like a valley.", "The sums count the calculated bands' states within 1.2 eV of the band edges, with BoltzTraP2's limit on the Fermi function's argument (fd._FD_XMAX) set to 60. For the second set, our script finds the mean squared velocity at each energy in bins of 0.005 meV, on up to eight randomly shifted k-meshes.", "BoltzTraP2 interpolated the bands from 365 k-points that symmetry leaves distinct, and misses further points near the edges by about 1 meV. The crystal's lattice planes lie up to 10.8 Å apart, so each k-point near a band edge was put on a line of 12 across the zone, at right angles to those planes. As a check, the sums were repeated with lines of half as many, and with a Fourier series that is smoother from one line to the next, each time with other random shifts. That changes the given tables of Seebeck coefficients and conductivities by 4% or less, with a coefficient's size taken as at least 86 μV/K and at most 500.", "The undoped values hang on the gap, and the coefficient above all on the assumption that electrons and holes have the same relaxation time. At 900 K they hold only for a perfect crystal, since a real one's defects can outnumber so few carriers. At 300 and 600 K so few carriers cross the gap that they aren't given.", "The highest power factor is sought among the dopings of 10¹⁷ to 10²¹ per cm³ that give the coefficient the carriers' own sign, and leave the Fermi level within 0.5 eV of the gap. At 600 and 900 K it is still rising at one of those limits."]}, "run_times": {"this_property": ["r²SCAN single point, 2 runs (12 atoms): 12 s (48 k-points) and 20 s (144 k-points) on 4 vCPUs (AMD EPYC).", "r²SCAN single point with band energies, 2 runs (12 atoms, 48 k-points): 16 s (bands at 16 k-points) and 19 s (bands at 52 k-points) on 4 vCPUs (AMD EPYC).", "r²SCAN+SOC single point with band energies, 3 runs (12 atoms, 48 k-points): from 14 s (bands at 40 k-points) to 47 s (bands at 109 k-points) on 16 vCPUs, summing to 88 s.", "r²SCAN+SOC single point with band energies (12 atoms, 48 k-points, bands at 224 k-points): 1.8 min on 16 vCPUs (Intel Xeon).", "BoltzTraP2, band interpolation and Boltzmann transport, 3 runs (12 atoms, 12 bands): from 15 s to 20 s (both of those: 365 irreducible k-points) on 4 vCPUs (AMD EPYC), summing to 53 s.", "BoltzTraP2, band interpolation and search for valleys (12 atoms, 12 bands, 147 irreducible k-points): 2 s on 4 vCPUs (Intel Xeon).", "Together these used 60 vCPU-minutes."]}}